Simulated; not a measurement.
{"formula": "Na2BeSiO4", "space_group": "P2_1/c", "property": "infrared spectrum", "method": {"name": "r²SCAN, from the harmonic vibrations at Γ and the Born charges", "program": "dft", "known_error": "In our tests of r²SCAN on 200 measured infrared and Raman lines of 41 crystals, half of the frequencies were within 1.6% and nine in ten within 7%, soft ones worst, but no intensity was compared with a measurement."}, "notes": ["By symmetry, the optical modes are 24Ag + 24Bg, seen in Raman spectra alone; and 23Au + 22Bu, seen in infrared spectra alone.", "Only a few kinds of bond are examined in naming a mode's motion, so it may also stretch others.", "The lines are at their harmonic, transverse frequencies. Stability away from Γ wasn't calculated. Intensities are areas, averaged over directions and for a mole of the formula as it's written. A relative one has the largest as 100, and is null where symmetry forbids the line. Brackets give the direction of the field that is absorbed. Only the main shares of the kinetic energy are given.", "The remaining notes are on the crystal's structure and ground state.", "The gap in r²SCAN is typically 20 to 30% too narrow, by our tests."], "values": {"infrared_active_lines": 45, "strongest_line_cm-1": 947, "its_intensity_km_per_mol": 977, "total_intensity_km_per_mol": 4632, "highest_polar_longitudinal_frequency_cm-1": 1090, "lines": [{"frequency_cm-1": 105, "symmetry": "Au (∥ b)", "relative_intensity": 0, "raman_active": false, "kinetic_energy": "Na 53%, O 40%"}, {"frequency_cm-1": 118, "symmetry": "Bg", "relative_intensity": null, "raman_active": true, "kinetic_energy": "O 56%, Na 32%"}, {"frequency_cm-1": 120, "symmetry": "Ag", "relative_intensity": null, "raman_active": true, "kinetic_energy": "Na 71%, O 20%"}, {"frequency_cm-1": 128, "symmetry": "Bu (⊥ b)", "relative_intensity": 0, "raman_active": false, "kinetic_energy": "Na 62%, O 26%"}, {"frequency_cm-1": 133, "symmetry": "Ag", "relative_intensity": null, "raman_active": true, "kinetic_energy": "Na 71%, O 21%"}, {"frequency_cm-1": 135, "symmetry": "Au (∥ b)", "relative_intensity": 0, "raman_active": false, "kinetic_energy": "Na 79%, O 17%"}, {"frequency_cm-1": 141, "symmetry": "Bg", "relative_intensity": null, "raman_active": true, "kinetic_energy": "Na 76%, O 20%"}, {"frequency_cm-1": 155, "symmetry": "Bg", "relative_intensity": null, "raman_active": true, "kinetic_energy": "Na 91%"}, {"frequency_cm-1": 161, "symmetry": "Ag", "relative_intensity": null, "raman_active": true, "kinetic_energy": "Na 48%, O 43%"}, {"frequency_cm-1": 165, "symmetry": "Bu (⊥ b)", "relative_intensity": 12, "raman_active": false, "kinetic_energy": "Na 75%, O 19%"}, {"frequency_cm-1": 168, "symmetry": "Bu (⊥ b)", "relative_intensity": 3, "raman_active": false, "kinetic_energy": "Na 58%, O 31%"}, {"frequency_cm-1": 169, "symmetry": "Au (∥ b)", "relative_intensity": 2, "raman_active": false, "kinetic_energy": "Na 64%, O 22%"}, {"frequency_cm-1": 170, "symmetry": "Ag", "relative_intensity": null, "raman_active": true, "kinetic_energy": "Na 49%, O 40%"}, {"frequency_cm-1": 181, "symmetry": "Bu (⊥ b)", "relative_intensity": 0, "raman_active": false, "kinetic_energy": "Na 52%, O 37%"}, {"frequency_cm-1": 184, "symmetry": "Au (∥ b)", "relative_intensity": 7, "raman_active": false, "kinetic_energy": "Na 61%, O 24%"}, {"frequency_cm-1": 187, "symmetry": "Bg", "relative_intensity": null, "raman_active": true, "kinetic_energy": "Na 49%, O 45%"}, {"frequency_cm-1": 190, "symmetry": "Bu (⊥ b)", "relative_intensity": 2, "raman_active": false, "kinetic_energy": "O 56%, Na 42%"}, {"frequency_cm-1": 194, "symmetry": "Bg", "relative_intensity": null, "raman_active": true, "kinetic_energy": "Na 70%, O 21%"}, {"frequency_cm-1": 196, "symmetry": "Au (∥ b)", "relative_intensity": 5, "raman_active": false, "kinetic_energy": "Na 89%"}, {"frequency_cm-1": 201, "symmetry": "Ag", "relative_intensity": null, "raman_active": true, "kinetic_energy": "Na 72%, O 22%"}, {"frequency_cm-1": 204, "symmetry": "Au (∥ b)", "relative_intensity": 0, "raman_active": false, "kinetic_energy": "O 49%, Na 43%"}, {"frequency_cm-1": 204, "symmetry": "Bu (⊥ b)", "relative_intensity": 0, "raman_active": false, "kinetic_energy": "Na 85%"}, {"frequency_cm-1": 206, "symmetry": "Ag", "relative_intensity": null, "raman_active": true, "kinetic_energy": "Na 58%, O 34%"}, {"frequency_cm-1": 206, "symmetry": "Bg", "relative_intensity": null, "raman_active": true, "kinetic_energy": "Na 54%, O 33%"}, {"frequency_cm-1": 218, "symmetry": "Ag", "relative_intensity": null, "raman_active": true, "kinetic_energy": "Na 91%"}, {"frequency_cm-1": 222, "symmetry": "Bg", "relative_intensity": null, "raman_active": true, "kinetic_energy": "Na 80%, O 18%"}, {"frequency_cm-1": 228, "symmetry": "Au (∥ b)", "relative_intensity": 3, "raman_active": false, "kinetic_energy": "O 45%, Na 43%"}, {"frequency_cm-1": 242, "symmetry": "Ag", "relative_intensity": null, "raman_active": true, "kinetic_energy": "O 68%, Na 26%"}, {"frequency_cm-1": 247, "symmetry": "Bg", "relative_intensity": null, "raman_active": true, "kinetic_energy": "O 49%, Na 33%, Si 17%"}, {"frequency_cm-1": 250, "symmetry": "Ag", "relative_intensity": null, "raman_active": true, "kinetic_energy": "O 69%, Si 21%"}, {"frequency_cm-1": 256, "symmetry": "Au (∥ b)", "relative_intensity": 0, "raman_active": false, "kinetic_energy": "Na 60%, O 37%"}, {"frequency_cm-1": 256, "symmetry": "Bu (⊥ b)", "relative_intensity": 3, "raman_active": false, "kinetic_energy": "O 50%, Na 43%"}, {"frequency_cm-1": 261, "symmetry": "Bg", "relative_intensity": null, "raman_active": true, "kinetic_energy": "O 65%, Si 17%, Na 17%"}, {"frequency_cm-1": 283, "symmetry": "Bu (⊥ b)", "relative_intensity": 6, "raman_active": false, "kinetic_energy": "O 58%, Na 40%"}, {"frequency_cm-1": 290, "symmetry": "Ag", "relative_intensity": null, "raman_active": true, "kinetic_energy": "Na 53%, O 44%"}, {"frequency_cm-1": 292, "symmetry": "Bu (⊥ b)", "relative_intensity": 11, "raman_active": false, "kinetic_energy": "Na 68%, O 25%"}, {"frequency_cm-1": 293, "symmetry": "Au (∥ b)", "relative_intensity": 1, "raman_active": false, "kinetic_energy": "O 78%, Na 21%"}, {"frequency_cm-1": 294, "symmetry": "Bg", "relative_intensity": null, "raman_active": true, "kinetic_energy": "O 47%, Na 46%"}, {"frequency_cm-1": 299, "symmetry": "Ag", "relative_intensity": null, "raman_active": true, "kinetic_energy": "O 60%, Na 37%"}, {"frequency_cm-1": 308, "symmetry": "Au (∥ b)", "relative_intensity": 0, "raman_active": false, "kinetic_energy": "O 64%, Na 18%"}, {"frequency_cm-1": 316, "symmetry": "Bg", "relative_intensity": null, "raman_active": true, "kinetic_energy": "O 49%, Na 41%"}, {"frequency_cm-1": 320, "symmetry": "Bu (⊥ b)", "relative_intensity": 0, "raman_active": false, "kinetic_energy": "O 84%"}, {"frequency_cm-1": 338, "symmetry": "Ag", "relative_intensity": null, "raman_active": true, "kinetic_energy": "O 65%, Si 23%"}, {"frequency_cm-1": 340, "symmetry": "Au (∥ b)", "relative_intensity": 0, "raman_active": false, "kinetic_energy": "O 60%, Na 26%"}, {"frequency_cm-1": 342, "symmetry": "Bg", "relative_intensity": null, "raman_active": true, "kinetic_energy": "O 85%"}, {"frequency_cm-1": 370, "symmetry": "Au (∥ b)", "relative_intensity": 0, "raman_active": false, "kinetic_energy": "O 85%"}, {"frequency_cm-1": 392, "symmetry": "Bu (⊥ b)", "relative_intensity": 1, "raman_active": false, "kinetic_energy": "O 90%"}, {"frequency_cm-1": 400, "symmetry": "Ag", "relative_intensity": null, "raman_active": true, "kinetic_energy": "O 84%"}, {"frequency_cm-1": 416, "symmetry": "Bg", "relative_intensity": null, "raman_active": true, "kinetic_energy": "O 91%"}, {"frequency_cm-1": 434, "symmetry": "Au (∥ b)", "relative_intensity": 0, "raman_active": false, "kinetic_energy": "O 72%, Si 18%"}, {"frequency_cm-1": 438, "symmetry": "Ag", "relative_intensity": null, "raman_active": true, "kinetic_energy": "O 74%"}, {"frequency_cm-1": 457, "symmetry": "Au (∥ b)", "relative_intensity": 2, "raman_active": false, "kinetic_energy": "O 68%, Be 19%"}, {"frequency_cm-1": 460, "symmetry": "Bu (⊥ b)", "relative_intensity": 3, "raman_active": false, "kinetic_energy": "O 89%"}, {"frequency_cm-1": 462, "symmetry": "Bg", "relative_intensity": null, "raman_active": true, "kinetic_energy": "O 74%, Si 16%"}, {"frequency_cm-1": 485, "symmetry": "Ag", "relative_intensity": null, "raman_active": true, "kinetic_energy": "O 60%, Si 30%"}, {"frequency_cm-1": 490, "symmetry": "Bu (⊥ b)", "relative_intensity": 13, "raman_active": false, "kinetic_energy": "O 69%, Si 26%"}, {"frequency_cm-1": 503, "symmetry": "Bu (⊥ b)", "relative_intensity": 8, "raman_active": false, "kinetic_energy": "O 65%, Si 24%"}, {"frequency_cm-1": 506, "symmetry": "Bg", "relative_intensity": null, "raman_active": true, "kinetic_energy": "O 43%, Si 34%, Be 23%"}, {"frequency_cm-1": 530, "symmetry": "Au (∥ b)", "relative_intensity": 19, "raman_active": false, "kinetic_energy": "O 67%, Si 30%"}, {"frequency_cm-1": 530, "symmetry": "Bg", "relative_intensity": null, "raman_active": true, "kinetic_energy": "O 92%"}, {"frequency_cm-1": 539, "symmetry": "Au (∥ b)", "relative_intensity": 13, "raman_active": false, "kinetic_energy": "O 73%, Be 20%"}, {"frequency_cm-1": 545, "symmetry": "Ag", "relative_intensity": null, "raman_active": true, "kinetic_energy": "O 49%, Be 46%", "motion": "stretches Be–O"}, {"frequency_cm-1": 549, "symmetry": "Bg", "relative_intensity": null, "raman_active": true, "kinetic_energy": "Be 46%, O 46%", "motion": "stretches Be–O"}, {"frequency_cm-1": 575, "symmetry": "Ag", "relative_intensity": null, "raman_active": true, "kinetic_energy": "O 47%, Be 44%"}, {"frequency_cm-1": 586, "symmetry": "Ag", "relative_intensity": null, "raman_active": true, "kinetic_energy": "O 77%"}, {"frequency_cm-1": 588, "symmetry": "Bg", "relative_intensity": null, "raman_active": true, "kinetic_energy": "O 48%, Be 40%"}, {"frequency_cm-1": 590, "symmetry": "Bu (⊥ b)", "relative_intensity": 17, "raman_active": false, "kinetic_energy": "O 68%, Si 30%"}, {"frequency_cm-1": 695, "symmetry": "Bu (⊥ b)", "relative_intensity": 29, "raman_active": false, "kinetic_energy": "Be 71%, O 23%", "motion": "stretches Be–O"}, {"frequency_cm-1": 706, "symmetry": "Bu (⊥ b)", "relative_intensity": 10, "raman_active": false, "kinetic_energy": "Be 65%, O 27%", "motion": "stretches Be–O"}, {"frequency_cm-1": 711, "symmetry": "Au (∥ b)", "relative_intensity": 37, "raman_active": false, "kinetic_energy": "Be 66%, O 30%", "motion": "stretches Be–O"}, {"frequency_cm-1": 734, "symmetry": "Au (∥ b)", "relative_intensity": 0, "raman_active": false, "kinetic_energy": "Be 49%, O 40%"}, {"frequency_cm-1": 745, "symmetry": "Bg", "relative_intensity": null, "raman_active": true, "kinetic_energy": "Be 51%, O 39%"}, {"frequency_cm-1": 761, "symmetry": "Bu (⊥ b)", "relative_intensity": 20, "raman_active": false, "kinetic_energy": "Be 60%, O 36%", "motion": "stretches Be–O"}, {"frequency_cm-1": 790, "symmetry": "Ag", "relative_intensity": null, "raman_active": true, "kinetic_energy": "Be 72%", "motion": "stretches Be–O"}, {"frequency_cm-1": 799, "symmetry": "Ag", "relative_intensity": null, "raman_active": true, "kinetic_energy": "Be 71%, O 18%", "motion": "stretches Be–O"}, {"frequency_cm-1": 816, "symmetry": "Bg", "relative_intensity": null, "raman_active": true, "kinetic_energy": "Be 77%", "motion": "stretches Be–O"}, {"frequency_cm-1": 843, "symmetry": "Au (∥ b)", "relative_intensity": 0, "raman_active": false, "kinetic_energy": "Be 73%, O 19%", "motion": "stretches Be–O"}, {"frequency_cm-1": 886, "symmetry": "Bu (⊥ b)", "relative_intensity": 42, "raman_active": false, "kinetic_energy": "O 62%, Si 37%", "motion": "stretches Si–O"}, {"frequency_cm-1": 893, "symmetry": "Ag", "relative_intensity": null, "raman_active": true, "kinetic_energy": "O 79%", "motion": "stretches Si–O"}, {"frequency_cm-1": 903, "symmetry": "Au (∥ b)", "relative_intensity": 23, "raman_active": false, "kinetic_energy": "O 61%, Si 35%", "motion": "stretches Si–O"}, {"frequency_cm-1": 909, "symmetry": "Bg", "relative_intensity": null, "raman_active": true, "kinetic_energy": "O 67%, Si 30%", "motion": "stretches Si–O"}, {"frequency_cm-1": 911, "symmetry": "Ag", "relative_intensity": null, "raman_active": true, "kinetic_energy": "O 66%, Si 29%", "motion": "stretches Si–O"}, {"frequency_cm-1": 915, "symmetry": "Au (∥ b)", "relative_intensity": 36, "raman_active": false, "kinetic_energy": "O 65%, Si 31%", "motion": "stretches Si–O"}, {"frequency_cm-1": 932, "symmetry": "Ag", "relative_intensity": null, "raman_active": true, "kinetic_energy": "O 75%, Si 22%", "motion": "stretches Si–O"}, {"frequency_cm-1": 939, "symmetry": "Au (∥ b)", "relative_intensity": 0, "raman_active": false, "kinetic_energy": "O 76%, Be 20%", "motion": "stretches Be–O and Si–O"}, {"frequency_cm-1": 940, "symmetry": "Bu (⊥ b)", "relative_intensity": 35, "raman_active": false, "kinetic_energy": "O 67%, Si 33%", "motion": "stretches Si–O"}, {"frequency_cm-1": 947, "symmetry": "Bu (⊥ b)", "relative_intensity": 100, "raman_active": false, "kinetic_energy": "O 59%, Si 30%", "motion": "stretches Si–O"}, {"frequency_cm-1": 956, "symmetry": "Bg", "relative_intensity": null, "raman_active": true, "kinetic_energy": "O 72%, Be 23%", "motion": "stretches Be–O and Si–O"}, {"frequency_cm-1": 972, "symmetry": "Au (∥ b)", "relative_intensity": 6, "raman_active": false, "kinetic_energy": "O 54%, Si 45%", "motion": "stretches Si–O"}, {"frequency_cm-1": 974, "symmetry": "Bu (⊥ b)", "relative_intensity": 0, "raman_active": false, "kinetic_energy": "O 60%, Be 27%", "motion": "stretches Si–O and Be–O"}, {"frequency_cm-1": 983, "symmetry": "Bg", "relative_intensity": null, "raman_active": true, "kinetic_energy": "O 59%, Si 39%", "motion": "stretches Si–O"}, {"frequency_cm-1": 1033, "symmetry": "Ag", "relative_intensity": null, "raman_active": true, "kinetic_energy": "O 61%, Si 36%", "motion": "stretches Si–O"}, {"frequency_cm-1": 1053, "symmetry": "Bg", "relative_intensity": null, "raman_active": true, "kinetic_energy": "O 64%, Si 30%", "motion": "stretches Si–O"}]}, "structure": {"cell": {"a": 7.023, "b": 4.938, "c": 9.896, "beta": 90.03}, "sites": [["Na", "4e", 0.0015, 0.2097, 0.1102], ["Na", "4e", 0.2642, 0.6837, 0.1397], ["Be", "4e", 0.499, 0.6582, 0.412], ["Si", "4e", 0.278, 0.156, 0.3419], ["O", "4e", 0.0605, 0.2354, 0.3756], ["O", "4e", 0.3143, 0.6635, 0.8787], ["O", "4e", 0.3174, 0.207, 0.1807], ["O", "4e", 0.4385, 0.168, 0.9254]], "relaxed_in": "r²SCAN", "starting_structure": "a calculated one from the Materials Project"}, "ground_state": {"method": "r²SCAN", "program": "dft", "energy_above_hull_meV_per_atom": 0, "magnetic_order": "none"}, "notes_on_the_results": {"notes": ["The Born charges, as means over directions and each element's atoms, are 1.06 for Na, 1.86 for Be, 2.90 for Si and −1.72 for O. A line's dipole needn't follow from the mean Born charges, since their principal values run from −2.51 to −1.18 for O."]}, "run_times": {"this_property": ["r²SCAN DFPT Γ-point phonons, permittivity and Born charges with their ground state (32 atoms, 32 k-points, further k-points of its own for the field's response): 40 s on 16 vCPUs (AMD EPYC)."]}}